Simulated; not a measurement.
{"formula": "Zn2SiO4", "space_group": "R-3", "property": "relaxed structure and ground state", "method": {"name": "PBE", "program": "VASP 6.6.1", "in_general": "The crystal is relaxed with density functional theory in VASP, a plane-wave PAW code, using PBE, a GGA functional, with spin. DFT starts from a learned potential's guess (PET-MAD or PET-OMat) where that lies near the starting structure, and from the starting structure too where the guess goes far. A few collinear magnetic orders are tried wherever a moment survives, and the relaxation keeps the starting symmetry unless such an order lowers it. All this is at 0 K, for perfectly ordered crystals, without zero-point energy, spin–orbit coupling, a Hubbard U or long-range dispersion forces. VASP gives the energies, forces and stresses, and our own optimiser moves the atoms and the cell, with the stress corrected for the finite cutoff."}, "values": {"volume_Å3_per_atom": 12.91, "density_g_per_cm3": 4.09, "formation_energy_eV_per_atom": -2.029, "band_gap_eV": 2.77, "least_direct_gap_eV": 2.77, "magnetic_order": "none"}, "structure": {"cell": {"a": 14.133, "c": 9.407}, "sites": [["Zn", "18f", 0.015, 0.209, 0.0841], ["Zn", "18f", 0.0217, 0.2136, 0.4183], ["Si", "18f", 0.0143, 0.2102, 0.7506], ["O", "18f", 0.0026, 0.3207, 0.7487], ["O", "18f", 0.0758, 0.2056, 0.8966], ["O", "18f", 0.0804, 0.2066, 0.6073], ["O", "18f", 0.1038, 0.2148, 0.2492]], "relaxed_in": "PBE", "starting_structure": "a measured one from the Crystallography Open Database", "before_relaxation": {"space_group": "R-3", "cell": {"a": 13.948, "c": 9.315}, "sites": [["Zn", "18f", 0.0174, 0.2091, 0.0846], ["Zn", "18f", 0.0231, 0.215, 0.4186], ["Si", "18f", 0.0161, 0.2116, 0.7506], ["O", "18f", 0.0042, 0.322, 0.751], ["O", "18f", 0.0773, 0.2056, 0.8964], ["O", "18f", 0.0836, 0.2092, 0.6074], ["O", "18f", 0.106, 0.2164, 0.2505]]}}, "measured": ["Measured at an unlisted temperature: a = 13.948 Å and c = 9.315 Å (Klaska et al., Acta Crystallographica B, 1978; COD 9007627). The relaxed volume is 3.7% larger. In the measured cell, the relaxed fractional coordinates put every atom within 0.05 Å of its measured place."], "notes_on_the_results": {"notes": ["Relaxed Zn₂SiO₄: space group R-3, 42 atoms in the primitive cell, 12.91 Å³ per atom, 4.09 g/cm³", "Neighbours: Zn1 and Zn2 have 4 O at 1.96 to 2.01 Å [ZnO₄ tetrahedron, angles 104 to 118°]. Si has 4 O (1 at 1.64, 2 at 1.65 and 1 at 1.66 Å) [SiO₄ tetrahedron]. O1, O2, O3 and O4 have 1 Si at 1.64 to 1.66 Å and 2 Zn at 1.96 to 2.01 Å. The shortest Zn–Si distance is 3.13 Å and Zn–Zn 3.14 Å.", "Formation energy: −2.029 eV per atom, from hcp Zn (space group P6_3/mmc), Si (space group Fd-3m) and O₂ molecules.", "Magnetism: no moments survive from a start with parallel spins.", "Band gap (PBE): 2.77 eV, direct, at Γ."]}, "run_times": {"this_calculation": ["The learned potential PET-MAD, first guess at the structure, which DFT may not use (42 atoms): 16 s on 4 vCPUs (AMD EPYC).", "VASP, PBE single point, 2 runs (42 atoms): 2.8 min (3×3×3 k-mesh, spin-polarised, light settings) and 4.0 min (54 k-points) on 32 vCPUs (AMD EPYC).", "The learned potential PET-OMat, finite-difference Hessian to precondition DFT's relaxation (42 atoms): 13 s on 4 vCPUs (AMD EPYC).", "VASP, PBE relaxation (42 atoms, 3×3×3 k-mesh, 3 steps): 4.1 min on 32 vCPUs (Intel Xeon).", "VASP, PBE single point with band energies (42 atoms, 3×3×3 k-mesh, bands at 50 k-points): 12 min on 32 vCPUs (AMD EPYC).", "Together these used 12 vCPU-hours."]}}